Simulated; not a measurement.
{"formula": "CaBi2O5", "space_group": "Cmcm", "property": "relaxed structure and formation energy", "method": {"name": "r²SCAN", "program": "dft", "known_error": "On oxides and halides in our tests, it missed measured formation enthalpies by 0.07 eV per atom and volumes by 1% on average. Its competing phases and elements may have used any of our builds. Put on one zero, their energies agreed within 0.13 meV per atom in nine of ten, but about one magnetic run in fifty ended in another state."}, "notes": ["The values with spin–orbit coupling rest on a further run, with no atom moved. All the others leave it out. In our tests on four compounds of Pb, formation energies lay 0.12 eV per atom below measured enthalpies on average without the coupling, and 0.03 below with it.", "The hull is built from a list of measured and predicted phases of these elements, in the same method. Most of those were relaxed by a learned potential and then loosely by DFT, which in a few left the potential's cell as it was.", "Without spin–orbit coupling, which lowers free atoms of Tl, Pb, Bi and Po, the cohesive energy is too high.", "The states at the Fermi level are averaged over about 0.1 eV.", "A label such as O1 counts that element's sites, in the structure's order.", "The formation energy is relative to fcc Ca, rhombohedral Bi and O₂ molecules.", "The relaxed crystal is itself among the listed phases, one from the Materials Project."], "caution": "Some of these results are doubtful; see the notes after them.", "values": {"formation_energy_eV_per_atom": -1.596, "energy_above_hull_meV_per_atom": 84, "cohesive_energy_eV_per_atom": 4.2, "band_gap_eV": 0.0, "states_at_fermi_level_per_eV_per_atom": 0.26, "unenhanced_sommerfeld_coefficient_mJ_per_K2_per_mol_of_atoms": 0.62, "density_g_per_cm3": 6.56, "volume_Å3_per_atom": 17.02, "magnetic_order": "none", "formation_energy_with_spin_orbit_eV_per_atom": -1.479, "band_gap_with_spin_orbit_eV": 0.0, "states_at_fermi_level_with_spin_orbit_per_eV_per_atom": 0.26, "dimensions_of_bonding": 3, "is_polar": false, "nearest_neighbours_Å": {"Bi–O": 2.12, "Ca–O": 2.28}, "neighbours": {"Ca": "6 O (2 at 2.28, 2 at 2.39 and 2 at 2.50 Å)", "Bi": "6 O (5 at 2.12 to 2.26 and 1 at 2.54 Å)", "O1": "2 Bi at 2.26 Å and 2 Ca at 2.39 Å", "O2": "2 Bi at 2.12 and 2.21 Å and 1 Ca at 2.28 Å", "O3": "3 Bi (2 at 2.20 and 1 at 2.54 Å, the nearest two 151° apart) and 1 Ca at 2.50 Å"}, "shortest_distances_of_other_pairs_Å": {"Bi–Bi": 3.36, "Ca–Bi": 3.54}, "lowest_mixture_of_other_formulas": [{"formula": "Bi4O7", "space_group": "P-1", "share_of_atoms": 0.344, "formation_energy_eV_per_atom": -1.197, "structure_is_from": "the Materials Project"}, {"formula": "Ca2Bi2O7", "space_group": "Imma", "share_of_atoms": 0.344, "formation_energy_eV_per_atom": -1.86, "structure_is_by_analogy": true}, {"formula": "CaBiO3", "space_group": "R3", "share_of_atoms": 0.312, "formation_energy_eV_per_atom": -2.016, "structure_is_from": "OQMD"}], "energy_above_that_mixture_meV_per_atom": 84}, "structure": {"cell": {"a": 4.268, "b": 11.043, "c": 11.552}, "sites": [["Ca", "4c", 0, 0.194, 0.25], ["Bi", "8f", 0, 0.1346, 0.5679], ["O", "4c", 0, 0.7906, 0.25], ["O", "8f", 0, 0.0527, 0.1064], ["O", "8f", 0, 0.316, 0.0679]], "relaxed_in": "r²SCAN", "before_relaxation": {"source": "a calculated one from the Alexandria database", "space_group": "Cmcm", "cell": {"a": 4.333, "b": 11.272, "c": 11.604}, "sites": [["Ca", "4c", 0, 0.1929, 0.25], ["Bi", "8f", 0, 0.1358, 0.566], ["O", "4c", 0, 0.7893, 0.25], ["O", "8f", 0, 0.0519, 0.1071], ["O", "8f", 0, 0.3087, 0.0652]]}}, "notes_on_the_results": {"notes": ["A learned potential took the relaxation's first steps, and DFT finished it. Its relaxation looked for no distortion of lower symmetry, except any that an order of spins or orbitals brings. A separate calculation of its harmonic phonons, in the same method, gave an imaginary mode. That may mean that the crystal would distort at 0 K, but in a metal or a magnet it can also be only an error of that calculation. These values are for the structure as given.", "Through its 6 O, Ca shares edges with 6 Bi, and corners with 2 Ca (Ca–O–Ca 127°) and 2 Bi. Through its 6 O, Bi shares edges with 3 Ca and 3 Bi, and corners with 1 Ca and 3 Bi (Bi–O–Bi 137 to 151°).", "Another structure of this formula, one from the Materials Project in space group Pbca, lies 76 meV per atom below the crystal. That structure has a formation energy of −1.673 eV per atom and 15.3 Å³ per atom, and is listed with 64 atoms in its primitive cell. On its own mesh of k-points, that structure's gap is 1.0 eV in r²SCAN.", "No moments survive from a start with parallel spins.", "Its electrons could fill whole bands, but these overlap the next by at least 1.41 eV.", "By the formula's charges, its Bi has a partly filled s shell, so in the real crystal those ions may split into two valences and open a gap. In our tests BaBiO₃, SrBiO₃ and BiO₂ were metals with one Bi site, but had gaps in lower forms with two."]}, "run_times": {"relaxation_and_ground_state": ["The learned potential PET-MAD, first guess at the structure, which DFT may not use (16 atoms): 14 s on 4 vCPUs (Intel Xeon).", "r²SCAN single point, 3 runs (16 atoms): from 11 s (80 k-points, light settings) to 19 s (40 k-points, spin-polarised) on 4 vCPUs (AMD EPYC), summing to 46 s.", "r²SCAN single point (16 atoms, 384 k-points): 10 s on 16 vCPUs (AMD EPYC).", "r²SCAN relaxation (16 atoms, 180 k-points, 6 steps): 15 s on 16 vCPUs (AMD EPYC).", "r²SCAN single point with band energies (16 atoms, 180 k-points, bands at 182 k-points): 17 s on 16 vCPUs (AMD EPYC).", "r²SCAN single point with density of states (16 atoms, 96 k-points, 768-point k-mesh for the density of states): 13 s on 16 vCPUs (AMD EPYC).", "r²SCAN+SOC single point with density of states (16 atoms, 96 k-points, 768-point k-mesh for the density of states): 53 s on 16 vCPUs (AMD EPYC).", "Together these used 33 vCPU-minutes."]}}